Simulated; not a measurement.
{"step": "SiH3CH3* → SiH2CH3* + H*", "covered_by": "PF3*, 3 in the cell, or 3.1 a nm²", "face": "CsCl-type RuSi(110)", "about": "Part of a network of reactions for the thermal atomic layer deposition of RuSi on itself. The slab was cut from the crystal at rev-vdW-DF2's lattice (a = 2.931 Å), and is 6.3 Å thick, with its lowest 50% of atoms held and Ru and Si outermost. In rev-vdW-DF2 it had the lowest surface energy of 8 endings of 5 low-index faces that aren't polar, each in its smallest cell, at chemical potentials midway between those of the film's equilibria with its two neighbouring solids. In rev-vdW-DF2's tests of this slab with Cl, CO and an adatom, a finer k-mesh than the energies' moved an energy of adsorption by up to 0.03 eV (1.5%), a wider cell (where the site was the same) by 0.02 eV (1.1%), and more held layers by 0.04 eV (2.2%), where the percentages are of those energies' mean size. The film is taken to be this form of the crystal, though it may grow in another, or be amorphous.", "method": "Plane-wave PAW DFT in our DFT code. rev-vdW-DF2 made the structures and vibrations, from starts that learned potentials proposed, and r²SCAN+rVV10, optB88-vdW and RPBE are single points on those structures. optB88-vdW is close kin to rev-vdW-DF2, so their agreement shows little. RPBE has no dispersion, so it binds large fragments too weakly, to the slab and to each other. A star marks what is adsorbed. Energies are electronic, with no zero-point energy unless they say so. PET-MAD ran with D3 dispersion. The slab is Ru32Si32, with its lowest 32 atoms held, in a cell of 0.97 nm² by 22.5 Å, with a dipole correction. Its k-mesh is 2×2 shifted for structures and 3×3 for energies, which are extrapolated from a Gaussian smearing of 0.2 eV. Each energy had a search for lower electronic states. rev-vdW-DF2's also tested for a magnet, and the other methods have spin only where it found one. In a bond or a structure the slab's atoms are marked (s) and the layer's (l), and z is from the slab's highest atom under the layer alone. Atoms count as bonded within 1.22 times the sum of their covalent radii plus 0.1 Å, and hollows of different stacking aren't told apart. Wavenumbers are with the slab held still, so by the reduced mass the stretch of a bond to one of its atoms is too low, by up to about half where that atom is much the lighter. The layer is held still too, so the stretch of a heavy atom's bond to one of its light atoms can be several times too low. The layer's copies are spectators, and whatever the equation names is added to them. Every structure has that same count, which stay whole on the slab but are arranged anew, and its energy is taken against the layer alone, as its own search arranged it, which needn't be the lowest way. What is added can squeeze the spectators into the rest of a small cell, which can cost more than on a wide face at this coverage. Only a metal atom that is added, bare or in a complex, may bond to spectators, and not if one of its ligands is their like. Any other bond to one counts as another species, and so as another step. Whether such a layer would form, or last at a process's temperature, isn't tested here. Each reactant and product is at its lowest found, in a cell of its own with the whole layer. But SiH3CH3* was sought by landing the free molecule, so a lower form may lie behind a barrier. A path may pass through such a form, and the values still count from the given one.", "the_layer_alone_in_rev-vdW-DF2": {"copies_by_their_bonds": {"P to 1 Ru": 3}}, "search": "The learned potential PET-MAD began 18 scans and 40 guesses with the bonds half made, tried tops in 32 further arrangements of the spectators, and refined the lowest. DFT tried 2 of its lowest paths, and a lower one may exist. Moves between sites, of the spectators too, are taken to be faster than the step.", "known_errors": ["Against 15 barriers of small molecules on Ru, Rh, Ir and NiAl, derived from measurements (three are those of functionals that match molecular beams, one of them RPBE), the mean absolute error was 0.41 eV (46% of the mean size) in rev-vdW-DF2, 0.50 (55%) in r²SCAN+rVV10, 0.35 (39%) in optB88-vdW and 0.16 (18%) in RPBE. On average rev-vdW-DF2 put the 7 from the gas 0.56 eV (77%) too low, the 5 splittings on the surface 0.29 eV (31%) too low and the 3 recombinations 0.28 eV (22%) too high. In rev-vdW-DF2, 29 differences between them of over 0.2 eV (0.87 on average) were 58% off, and 86% had the right sign. So rev-vdW-DF2 missed our pass mark (0.2 eV and 25%, with differences under 50% off and 85% right in sign). RPBE met it. Trends between faces are barely tested. No measured case had a halogen, a precursor or a large ligand, or was on Mo or a silicide.", "That check is of clean faces. Among spectators only two values were checked, water's binding among O on Ru and CO's barrier to burning among O on Rh (with 0.44 of a layer, against the measured 0.5), and the mean absolute error was 0.18 eV (20% of the mean size) in rev-vdW-DF2, 0.33 (37%) in r²SCAN+rVV10, 0.18 (21%) in optB88-vdW and 0.27 (30%) in RPBE. These are too few for a pass.", "A lower arrangement may exist. A fragment that is no step's reactant has seldom had such a start.", "Of 161 random states and tops on covered faces, a search twice as long from another seed found one lower by over 0.1 eV for 29 (18%), by 1.12 eV at most, and only a higher one for 25. It found one for 1 of the 2 that had none.", "In 14 random cases with no spin in the narrower cells, VASP's r²SCAN+rVV10 gave the saddles' heights over their two ends within 0.008 eV of this program's on average (1.0% of their mean size), and 0.04 eV at worst."], "outcome": "The top is a saddle that was converged on DFT's forces, with a negative curvature along its mode. DFT relaxations from its two sides gave the structures before and after it. Those could stop at 0.05 eV/Å, so either may be a shelf and no true minimum.", "top_above_the_reactants_eV": {"covered": {"rev-vdW-DF2": 0.28, "r²SCAN+rVV10": 0.27, "optB88-vdW": 0.28, "RPBE": 0.3, "range": "0.03 eV, 11% of their mean size (0.01 eV without RPBE)"}, "clean": {"rev-vdW-DF2": 0.36, "r²SCAN+rVV10": 0.45, "optB88-vdW": 0.36, "RPBE": 0.4}}, "top_above_the_free_molecule_eV": {"covered": {"rev-vdW-DF2": -1.05, "r²SCAN+rVV10": -1.18, "optB88-vdW": -0.92, "RPBE": 0.0, "range": "1.18 eV, 150% of their mean size (0.26 eV without RPBE)", "signs": "too near zero to tell"}, "clean": {"rev-vdW-DF2": -1.29, "r²SCAN+rVV10": -1.41, "optB88-vdW": -1.11, "RPBE": -0.48}}, "top_above_the_products_eV": {"covered": {"rev-vdW-DF2": 0.43, "r²SCAN+rVV10": 0.47, "optB88-vdW": 0.46, "RPBE": 0.39, "range": "0.08 eV, 18% of their mean size (0.04 eV without RPBE)"}, "clean": {"rev-vdW-DF2": 0.34, "r²SCAN+rVV10": 0.38, "optB88-vdW": 0.37, "RPBE": 0.36}}, "reaction_energy_eV": {"covered": {"rev-vdW-DF2": -0.15, "r²SCAN+rVV10": -0.2, "optB88-vdW": -0.17, "RPBE": -0.09, "range": "0.11 eV, 72% of their mean size (0.05 eV without RPBE)", "signs": "agree"}, "clean": {"rev-vdW-DF2": 0.02, "r²SCAN+rVV10": 0.06, "optB88-vdW": -0.01, "RPBE": 0.04}}, "rise_of_the_top_from_the_clean_face_eV": {"rev-vdW-DF2": 0.24, "r²SCAN+rVV10": 0.23, "optB88-vdW": 0.19, "RPBE": 0.48, "range": "0.29 eV, 102% of their mean size (0.05 eV without RPBE)", "signs": "agree"}, "entrance": "PET-MAD pressed the molecule through the layer onto the slab and lifted it off in several ways, and DFT relaxed only the highest point of the lowest one or two, with the height of its centre held and springs that keep its bonds from stretching far, which can raise it. A point whose layer then moved by over 0.8 Å is passed over, so the easiest way in may be lower. It lay 4.3 Å from the slab, and at -0.15 eV against the free molecule in rev-vdW-DF2. So no clear barrier over the gas was seen, but the potential may hide one further in.", "rates": {"about": "By transition-state theory, at kT/h over the highest in free energy of the top and the two sides, with no tunnelling, diffusion or count of equivalent paths. Where two fragments meet, a constant is per site, and is to be multiplied by both coverages. The adsorbate's atoms vibrate harmonically on a rigid slab, with imaginary modes and those under 50 cm⁻¹ raised to that, which understates the entropy of what is loosely bound. They leave out the layer's own vibrations and the entropy of its arrangements.", "°C": [200, 300, 400], "forward": {"rev-vdW-DF2_zero_point_change_to_the_top_eV": -0.07, "rev-vdW-DF2_prefactor_over_the_top_at_300_°C_per_s": "9.2e+12", "log10_rate_constant_per_s": {"rev-vdW-DF2": [10.7, 11.2, 11.5], "r²SCAN+rVV10": [10.8, 11.2, 11.5], "optB88-vdW": [10.6, 11.1, 11.4], "RPBE": [10.5, 11.0, 11.3], "range": [0.3, 0.2, 0.2], "range_without_RPBE": [0.2, 0.1, 0.1]}}, "backward": {"rev-vdW-DF2_zero_point_change_to_the_top_eV": -0.05, "rev-vdW-DF2_prefactor_over_the_top_at_300_°C_per_s": "6.1e+12", "log10_rate_constant_per_s": {"rev-vdW-DF2": [8.7, 9.5, 10.0], "r²SCAN+rVV10": [8.3, 9.1, 9.7], "optB88-vdW": [8.4, 9.2, 9.8], "RPBE": [9.1, 9.8, 10.3], "range": [0.8, 0.7, 0.6], "range_without_RPBE": [0.4, 0.4, 0.3]}}, "from_the_gas": {"about": "Of an ideal gas that is trapped at every collision, and then either leaves or takes this step, on 15 sites a nm². It assumes a free way to where the path begins, which may be a ready hole in the layer, so the real chance may be orders of magnitude lower.", "collisions_per_site_and_s_at_10_Pa": [12000.0, 11000.0, 10000.0], "log10_chance_per_collision_if_the_way_in_is_free": {"rev-vdW-DF2": [0.0, 0.0, 0.0], "r²SCAN+rVV10": [0.0, 0.0, 0.0], "optB88-vdW": [0.0, 0.0, 0.0], "RPBE": [-3.7, -3.6, -3.6], "range": [3.7, 3.6, 3.6], "range_without_RPBE": [0.0, 0.0, 0.0]}}}, "in_rev-vdW-DF2": {"apart": {"SiH3CH3*": "Si to 2 Ru and 1 Si; H to 1 Ru (×2)", "SiH2CH3*": "Si to 2 Ru and 1 Si; H to 1 Ru", "H*": "H to 1 Ru"}, "along_the_path": {"before": {"eV_against_the_top_on_the_structures_mesh": -0.27, "parting_Si5–H8_Å": 1.85, "bonded": "Si to 2 Ru and 1 Si; H to 1 Ru (×2)"}, "top": {"eV_against_the_top_on_the_structures_mesh": 0.0, "parting_Si5–H8_Å": 3.28, "bonded": "Si to 2 Ru and 1 Si; H to 1 Ru; H to 1 Ru and 1 Si"}, "after": {"eV_against_the_top_on_the_structures_mesh": -0.36, "parting_Si5–H8_Å": 4.05, "bonded": "Si to 2 Ru and 1 Si; H to 1 Ru (×2)"}}, "at_the_top": {"bonds_to_the_slab_Å": {"Si5–Ru(s)": [2.4, 2.65], "Si5–Si(s)": [2.87], "H6–Ru(s)": [1.77], "H8–Ru(s)": [1.8], "H8–Si(s)": [1.8]}, "own_bonds_Å": {"C1–H2": 1.1, "C1–H3": 1.1, "C1–H4": 1.1, "C1–Si5": 1.88, "Si5–H6": 1.67, "Si5–H7": 1.5}, "bader_charge_e": -0.11, "bader_charges_e": {"C1": -0.7, "H2": 0.03, "H3": 0.03, "H4": 0.02, "Si5": 1.98, "H6": -0.49, "H7": -0.65, "H8": -0.33}, "work_function_eV": {"the_layer_alone": 5.3, "with_it": 4.96}, "wavenumbers_cm-1": "447i 91 121 160 186 196 286 415 641 658 666 699 740 896 1227 1282 1298 1393 1401 1465 2122 2945 3015 3046", "to_the_nearest_spectators_Å": ["H4–F(l) 2.57", "H6–F(l) 2.62", "H7–P(l) 3.13"], "structure_Å": "C1 0.00 0.00 3.31; H2 -0.45 -0.65 4.08; H3 0.28 0.95 3.79; H4 0.92 -0.47 2.94; Si5 -1.23 0.41 1.95; H6 -1.98 -1.06 1.66; H7 -2.38 1.08 2.64; H8 1.25 2.29 0.93; Si(s) -2.86 1.45 -0.17; Ru(s) -1.98 -1.10 -0.10; Ru(s) -0.41 1.29 -0.13; Si(s) 2.28 1.31 -0.17; Ru(s) 1.30 3.63 -0.27; F(l) 2.41 -2.56 3.00; F(l) -3.73 -2.35 3.13; P(l) -5.46 1.47 2.20"}}, "doubts": ["Some of these results are doubtful; see the notes after them."], "notes_on_the_results": {"doubts": ["On PET-MAD 12 of 56 starts of SiH3CH3* broke up, so it may split where it reaches the slab, as most of those starts put it in a ready hole in the layer. Its state is only the lowest that stayed whole.", "On PET-MAD 20 of 40 starts of SiH3CH3* on the clean face broke up, so it may split as it lands. Its state is only the lowest that stayed whole."]}, "run_times": ["a search for a fragment's layers with the learned potential PET-MAD (96 atoms): 1,677 s on 16 vCPUs (AMD EPYC).", "anneals by molecular dynamics, and relaxations with a learned potential, and not DFT (76 atoms): 158 s on one shared H100.", "relaxations with a learned potential, and not DFT (76 atoms): 2 s on one shared H100.", "rev-vdW-DF2 relaxation of a slab in our DFT code, 4 runs (76 atoms): 56 to 110 s each on 16 vCPUs (AMD EPYC).", "rev-vdW-DF2 single point on a slab in our DFT code, with a search for lower electronic states, 3 runs (76 to 84 atoms): 17 to 561 s each on 16 vCPUs (AMD EPYC, Intel Xeon).", "a search for a fragment's poses with the learned potential PET-MAD (72 atoms): 350 s on 16 vCPUs (AMD EPYC).", "a search for a step's saddles with the learned potential PET-MAD, 2 runs (72 to 84 atoms): 666 to 1,089 s each on 16 vCPUs (Intel Xeon).", "a search for a fragment's poses among spectators with the learned potential PET-MAD (84 atoms): 975 s on 16 vCPUs (Intel Xeon).", "rev-vdW-DF2 search for a saddle and its ends in our DFT code, with the learned potential PET-MAD choosing the steps (84 atoms): 864 s on 16 vCPUs (Intel Xeon).", "r²SCAN+rVV10 single point on a slab in our DFT code, with a search for lower electronic states, 2 runs (76 to 84 atoms): 152 to 305 s each on 16 vCPUs (AMD EPYC, Intel Xeon).", "optB88-vdW single point on a slab in our DFT code, with a search for lower electronic states, 2 runs (76 to 84 atoms): 107 to 138 s each on 16 vCPUs (Intel Xeon).", "RPBE single point on a slab in our DFT code, with a search for lower electronic states, 2 runs (76 to 84 atoms): 33 to 53 s each on 16 vCPUs (AMD EPYC, Intel Xeon).", "rev-vdW-DF2 force constants of an adsorbate by finite differences in our DFT code, 2 runs (84 atoms): 362 to 594 s each on 16 vCPUs (Intel Xeon)."]}